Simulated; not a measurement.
{"formula": "CoGaTeO6", "space_group": "P4_2nm", "property": "lattice thermal conductivity", "of": {"temperature_K": 300}, "method": {"name": "the phonons' Boltzmann equation with three-phonon, four-phonon and isotope scattering, and wave-like tunnelling between branches, on forces from r²SCAN+U", "program": "The DFT code, phono3py 4.13 and FourPhonon 1.3, with our own scripts for the force constants", "known_error": "In our test of r²SCAN near 300 K on 44 crystals that are bonded in three dimensions, it lay typically 13% above single crystals' measured values and 50% above polycrystals', and one in ten was off by a factor of 2."}, "notes": ["The conductivity is a mean over directions, for the perfect lattice as it is at 0 K, whether or not that survives to this temperature.", "The force constants were fitted to the forces in 78 randomly displaced supercells, with Born charges found by perturbation theory with r²SCAN+U.", "The strongest bonds set the cubic forces' share, which says little of a loosely held atom.", "The carriers' medians are weighted by the heat that each mode carries, and that of the free path needn't be the product of the other two. These medians follow whichever modes still carry the heat, so more scattering can raise them.", "Branches are counted from the lowest at each wavevector.", "The phonons' mesh has 405 wavevectors, and a listed mode's share of the heat is that of all its equivalent wavevectors together. The modes nearest Γ also stand for the longer waves that the mesh misses, so their shares, and those of the lowest frequencies, depend on the mesh.", "Tunnelling between branches is in the conductivity, and is left out of the shares of the heat and of the medians.", "The grains' walls are taken to scatter every phonon. The values by axis within one grain include tunnelling.", "The crystal is taken as perfectly ordered, and any mixing of its elements on one kind of site, as in a solid solution, would usually lower the conductivity, and greatly if their masses differ widely.", "An element's sites are numbered in the order in which the structure lists them.", "Wavevectors q are in the reciprocal axes of the conventional cell.", "The values leave out spin–orbit coupling.", "The remaining notes are on the crystal's structure and ground state.", "In a compound of low-spin Fe, Co or Ni without moments, the gap in r²SCAN+U can be too wide as well as too narrow."], "structure": {"cell": {"a": 4.493, "c": 8.894}, "sites": [["Co", "2a", 0, 0, 0], ["Ga", "2a", 0, 0, 0.3315], ["Te", "2a", 0, 0, 0.6656], ["O", "4c", 0.1907, 0.1907, 0.8341], ["O", "4c", 0.1948, 0.1948, 0.1637], ["O", "4c", 0.1977, 0.1977, 0.5017]], "relaxed_in": "r²SCAN+U (U = 2.3 eV on Co)", "starting_structure": "a guess, made by putting other elements into another crystal's structure, and relaxing or resizing it with learned potentials"}, "values": {"conductivity_W_per_m_K": 30, "conductivity_by_axis_W_per_m_K": {"a": 28, "b": 28, "c": 35}, "isotopically_pure_conductivity_W_per_m_K": 31, "conductivity_in_100_nm_grains_W_per_m_K": 15, "conductivity_by_axis_within_one_100_nm_grain_W_per_m_K": {"a": 14, "b": 14, "c": 15}, "frequency_below_which_heat_is_carried_in_100_nm_grains_cm-1": {"50%": 133, "90%": 267}, "percent_of_heat_by_the_lowest_three_branches_in_100_nm_grains": 56, "lattice_thermal_diffusivity_mm2_per_s": 10, "isochoric_heat_capacity_MJ_per_m3_K": 2.89, "heat_carriers": {"median_free_path_nm": 110, "median_speed_km_per_s": 4.3, "median_lifetime_ps": 20, "percent_of_heat_capacity_that_carries_half_the_heat": 1.1}, "frequency_below_which_heat_is_carried_cm-1": {"50%": 98, "90%": 206}, "percent_of_heat_by_frequency_cm-1": {"0 to 50": 16, "50 to 100": 35, "100 to 150": 27, "150 to 200": 12, "200 to 250": 4, "250 to 300": 3, "over 300": 3}, "percent_of_heat_by_branch": {"1": 31, "2": 18, "3": 24, "4": 5, "5": 9, "6": 2, "7 to 54": 12}, "modes_that_carry_the_most_heat": [{"branch": 3, "at": "q = (1/9, 0, 1/5)", "equivalent_wavevectors": 8, "frequency_cm-1": 88, "speed_km_per_s": 7.9, "lifetime_ps": 37, "percent_of_heat": 5.5}, {"branch": 3, "at": "q = (0, 0, 1/5)", "equivalent_wavevectors": 2, "frequency_cm-1": 66, "speed_km_per_s": 8.7, "lifetime_ps": 100, "percent_of_heat": 5.1}, {"branch": 1, "at": "q = (1/9, 0, 0)", "equivalent_wavevectors": 4, "frequency_cm-1": 38, "speed_km_per_s": 4.5, "lifetime_ps": 130, "percent_of_heat": 3.8}, {"branch": 3, "at": "q = (1/9, 0, 0)", "equivalent_wavevectors": 4, "frequency_cm-1": 56, "speed_km_per_s": 6.6, "lifetime_ps": 55, "percent_of_heat": 3.5}, {"branch": 1, "at": "q = (1/9, 0, 1/5)", "equivalent_wavevectors": 8, "frequency_cm-1": 48, "speed_km_per_s": 4.2, "lifetime_ps": 70, "percent_of_heat": 3.0}, {"branch": 5, "at": "q = (1/9, 0, 2/5)", "equivalent_wavevectors": 8, "frequency_cm-1": 141, "speed_km_per_s": 7.6, "lifetime_ps": 21, "percent_of_heat": 2.2}, {"branch": 1, "at": "q = (1/9, 1/9, 1/5)", "equivalent_wavevectors": 8, "frequency_cm-1": 48, "speed_km_per_s": 3.8, "lifetime_ps": 68, "percent_of_heat": 2.2}, {"branch": 2, "at": "q = (0, 0, 1/5)", "equivalent_wavevectors": 2, "frequency_cm-1": 34, "speed_km_per_s": 4.5, "lifetime_ps": 150, "percent_of_heat": 1.9}], "heat_capacity_weighted_anharmonic_linewidth_percent_of_frequency": 0.69, "cubic_forces_at_classical_thermal_displacements_percent_of_harmonic": 12, "four_phonon_percent_of_heat_carrying_phonons_scattering": 3, "tunnelling_percent_of_conductivity": 1}, "ground_state": {"method": "r²SCAN+U", "program": "dft", "energy_above_hull_meV_per_atom": 1, "magnetic_order": "none"}, "notes_on_the_results": {"notes": ["The conductivity would be 3% higher without four-phonon scattering, and 1% higher in the relaxation-time approximation.", "Our own correction for the longest sound waves, which phono3py's mesh samples poorly, gives 14% of the conductivity.", "By the fitted force constants, the lowest optical mode at Γ is 128 cm⁻¹, moving the atoms mostly perpendicular to c, with 100% of its kinetic energy on O (37% on O2 and 32% on O3); and the lowest mode of the waves that double the cell, at Z, is 80 cm⁻¹, moving the atoms mostly perpendicular to c, with 42% of its kinetic energy on Te, 24% on Ga, 21% on O and 13% on Co. A mode can be low because its atoms are heavy, so these shares needn't show which atom is held most loosely.", "A separate calculation of its harmonic spectrum, by frozen waves, found no imaginary mode at its own wavevectors."]}, "run_times": {"this_property": ["Drawing of randomly displaced supercells: 2 s on 4 vCPUs (Intel Xeon).", "r²SCAN+U single point, 82 runs: from 9 s (72 atoms, 2×2×2 k-mesh) to 55 s (90 atoms, 3×3×3 k-mesh) on 16 vCPUs (AMD EPYC), summing to 23 min.", "r²SCAN+U DFPT permittivity and Born charges with their ground state (18 atoms, 72 k-points, further k-points of its own for the field's response): 36 s on 16 vCPUs (AMD EPYC).", "phono3py and FourPhonon, phonon Boltzmann transport with three-phonon scattering and randomly sampled four-phonon processes, after a fit of force constants to given forces (18 atoms, 405 three-phonon q-points): 3.1 min on 16 vCPUs (AMD EPYC).", "Together these used 7.2 vCPU-hours."]}}